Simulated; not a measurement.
{"formula": "La2NpHfN4", "space_group": "P2/m", "property": "relaxed structure and formation energy", "method": {"name": "r²SCAN", "program": "dft", "known_error": "On compounds of Pa to Cm in our tests, with or without rVV10, it missed over 50 measured formation enthalpies by 0.07 to 0.08 eV per atom and 147 volumes by 2.2% on average."}, "notes": ["A learned potential took the relaxation's first steps, and DFT finished it. No distortion of lower symmetry was looked for, except any that an order of spins or orbitals brings, so the crystal may be unstable against one.", "The values with spin–orbit coupling rest on a further run, with no atom moved and the spins started along c. All the others leave it out. With Pa to Cm we haven't tested the coupling's effect on the formation energy against measurement, and it can differ much between functionals and between programs.", "The hull is built from a list of measured and predicted phases of these elements, in the same method. Most of those were relaxed by a learned potential and then loosely by DFT, which in a few left the potential's cell as it was.", "In our tests the cohesive energies of 22 transition metals missed by 0.4 eV per atom on average, and a compound carries its elements' errors in proportion.", "In our tests the cohesive energies of Th to Cm missed by up to 1 eV per atom.", "The states at the Fermi level are averaged over about 0.1 eV.", "A label such as La1 counts that element's sites, in the structure's order.", "Our list of phases has no other structure of this formula, so none was compared.", "A partly filled 5f shell has several states in r²SCAN, and a calculation can end in one that is up to 0.1 eV per atom above the lowest, with another gap and another ranking of the magnetic orders. In our tests, r²SCAN's volumes for metals with moments on uranium, plutonium or americium ran from 6% too small to 15% too large.", "The moments on neptunium are the spins alone, without the orbital moment, which opposes the spin and is usually as large or larger. The real moments on neptunium, and their order, may be quite different, and in many such metals they vanish.", "Neptunium has no stable isotope, so this crystal is radioactive.", "DFT can miss strong correlation in the 5f bands of neptunium, so the real states at the Fermi level may be quite different.", "r²SCAN can give a metal moments that are too large, or that the real one lacks, and can choose the wrong order."], "structure": {"cell": {"a": 6.02, "b": 3.458, "c": 6.226, "beta": 108.42}, "sites": [["La", "1a", 0, 0, 0], ["La", "1e", 0.5, 0.5, 0], ["Np", "1f", 0, 0.5, 0.5], ["Hf", "1g", 0.5, 0, 0.5], ["N", "2m", 0.251, 0, 0.7045], ["N", "2n", 0.277, 0.5, 0.2954]], "relaxed_in": "r²SCAN", "before_relaxation": {"source": "a calculated one from the Alexandria database", "space_group": "P2/m", "cell": {"a": 5.936, "b": 3.448, "c": 6.232, "beta": 108.09}, "sites": [["La", "1a", 0, 0, 0], ["La", "1e", 0.5, 0.5, 0], ["Np", "1f", 0, 0.5, 0.5], ["Hf", "1g", 0.5, 0, 0.5], ["N", "2m", 0.2425, 0, 0.7006], ["N", "2n", 0.2696, 0.5, 0.3006]]}}, "values": {"formation_energy_eV_per_atom": -1.665, "energy_above_hull_meV_per_atom": 7, "cohesive_energy_eV_per_atom": 6.38, "band_gap_eV": 0.0, "states_at_fermi_level_per_eV_per_atom": 0.39, "unenhanced_sommerfeld_coefficient_mJ_per_K2_per_mol_of_atoms": 0.93, "density_g_per_cm3": 10.12, "volume_Å3_per_atom": 15.37, "magnetic_order": "antiferromagnetic", "kind_of_order_is_decided_in_this_method": true, "net_moment_μB_per_formula_unit": 0.0, "formation_energy_with_spin_orbit_eV_per_atom": -1.669, "band_gap_with_spin_orbit_eV": 0.0, "states_at_fermi_level_with_spin_orbit_per_eV_per_atom": 0.4, "dimensions_of_bonding": 3, "is_polar": false, "nearest_neighbours_Å": {"Hf–N": 2.25, "Np–N": 2.38, "La–N": 2.6}, "neighbours": {"La1": "6 N (4 at 2.69 and 2 at 2.72 Å), 6 La (2 at 3.46 and 4 at 3.47 Å), 4 Np at 3.56 Å and 2 Hf at 3.58 Å [LaN₆ octahedron, angles 80 to 100°]", "La2": "6 N (2 at 2.60 and 4 at 2.62 Å), 6 La (2 at 3.46 and 4 at 3.47 Å), 4 Hf at 3.56 Å and 2 Np at 3.58 Å [LaN₆ octahedron, angles 79 to 101°]", "Np": "6 N (4 at 2.38 and 2 at 2.40 Å), 2 Np at 3.46 Å, 4 Hf at 3.47 Å and 6 La (4 at 3.56 and 2 at 3.58 Å) [NpN₆ octahedron, angles 82 to 98°]", "Hf": "6 N (2 at 2.25 and 4 at 2.31 Å), 2 Hf at 3.46 Å, 4 Np at 3.47 Å and 6 La (4 at 3.56 and 2 at 3.58 Å) [HfN₆ octahedron, angles 83 to 97°]", "N1": "1 Hf at 2.25 Å, 2 Np at 2.38 Å and 3 La (2 at 2.62 and 1 at 2.72 Å)", "N2": "2 Hf at 2.31 Å, 1 Np at 2.40 Å and 3 La (1 at 2.60 and 2 at 2.69 Å)"}, "lowest_mixture_of_other_formulas": [{"formula": "LaHfN2", "space_group": "R-3m", "share_of_atoms": 0.5, "formation_energy_eV_per_atom": -1.777, "structure_is_from": "Alexandria"}, {"formula": "LaNpN2", "space_group": "R-3m", "share_of_atoms": 0.5, "formation_energy_eV_per_atom": -1.569, "structure_is_by_analogy": true}], "energy_above_that_mixture_meV_per_atom": 7}, "notes_on_the_results": {"notes": ["Through its 6 N, La1 shares edges with 6 La, 4 Np and 2 Hf, and corners with 6 Hf. Through its 6 N, La2 shares edges with 6 La, 2 Np and 4 Hf, and corners with 6 Np. Through its 6 N, Np shares edges with 6 La, 2 Np and 4 Hf, and corners with 6 La. Through its 6 N, Hf shares edges with 6 La, 4 Np and 2 Hf, and corners with 6 La.", "The formation energy is relative to double hcp La, α-Np, hcp Hf and N₂ molecules."]}, "run_times": {"relaxation_and_ground_state": ["The learned potential PET-OMat, first guess at the structure, which DFT may not use (8 atoms): 7 s on 4 vCPUs (Intel Xeon).", "r²SCAN single point, 9 runs (8 atoms): from 30 s (250 k-points, light settings) to 2.4 min (240 k-points, spin-polarised, light settings) on 4 vCPUs (Intel Xeon), summing to 14 min.", "r²SCAN single point, 11 runs (spin-polarised): from 11 s (16 atoms, 128 k-points, light settings) to 3.0 min (16 atoms, 336 k-points) on 16 vCPUs, summing to 11 min.", "r²SCAN relaxation, 3 runs (spin-polarised): from 64 s (8 atoms, 672 k-points, 4 steps) to 4.5 min (16 atoms, 336 k-points, 4 steps) on 16 vCPUs, summing to 8.7 min.", "r²SCAN single point with band energies (16 atoms, 336 k-points, bands at 270 k-points, spin-polarised): 3.8 min on 16 vCPUs (Intel Xeon).", "r²SCAN single point with density of states (16 atoms, 84 k-points, 672-point k-mesh for the density of states, spin-polarised): 85 s on 16 vCPUs (Intel Xeon).", "r²SCAN+SOC single point with density of states (16 atoms, 84 k-points, 672-point k-mesh for the density of states): 17 min on 16 vCPUs (Intel Xeon).", "Together these used 12 vCPU-hours."]}}